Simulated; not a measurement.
{"formula": "KCoO2", "space_group": "P4/nmm", "property": "magnetic ground state among collinear orders", "method": {"name": "r²SCAN+U (U = 2.3 eV on Co)", "program": "dft", "known_error": "On oxides and halides with a U in our tests, it told rightly whether a magnet has a net moment or is an antiferromagnet in 158 of 184, missed measured ordered moments by 0.3 μB on average, and gave an order to 10 of 11 that really have none. Its competing phases and elements may have used one too. Put on one zero, their energies agreed within 0.13 meV per atom in nine of ten, but about one magnetic run in fifty ended in another state."}, "notes": ["The moments are spins alone, and a site's is that within a sphere whose radius is about 0.4 of its atom's shortest bond.", "A label such as O2 counts that element's sites, in the structure's order.", "In our tests on oxides, the gap in r²SCAN with a U missed measured ones by 0.5 eV on average, and was about as often too wide as too narrow."], "caution": "Some of these results are doubtful; see the notes after them.", "values": {"magnetic_order": "antiferromagnetic", "kind_of_order_is_decided_in_this_method": false, "net_moment_μB_per_formula_unit": 0.0, "site_moments_μB": {"Co": [2.68, -2.68], "O2": [0.42, -0.42]}, "list_of_orders": [{"order": "the ground state's order (spins opposed in half of the Co–Co pairs at 3.07 Å, all at 3.82 Å and half at 6.99 Å)", "energy_meV_per_magnetic_atom": -121}, {"order": "spins opposed in half of the Co–Co pairs at 3.07 Å, half at 3.82 Å and half at 6.99 Å", "energy_meV_per_magnetic_atom": -69}, {"order": "spins opposed in 1/4 of the Co–Co pairs at 3.07 Å, half at 3.82 Å and 1/4 at 6.99 Å", "energy_meV_per_magnetic_atom": -66}, {"order": "spins opposed in none of the Co–Co pairs at 3.07 Å, none at 3.82 Å and all at 6.99 Å", "energy_meV_per_magnetic_atom": -0.2}, {"order": "parallel spins", "energy_meV_per_magnetic_atom": 0}, {"order": "spins opposed in all of the Co–Co pairs at 3.07 Å, none at 3.82 Å and none at 6.99 Å", "energy_meV_per_magnetic_atom": 16.4}]}, "structure": {"origin_choice": 2, "cell": {"a": 3.796, "c": 7.925}, "sites": [["K", "2c", 0.25, 0.25, 0.3436], ["Co", "2c", 0.25, 0.25, 0.9087], ["O", "2a", 0.75, 0.25, 0], ["O", "2c", 0.25, 0.25, 0.6899]], "relaxed_in": "r²SCAN+U (U = 2.3 eV on Co)", "starting_structure": "a measured one from the Crystallography Open Database"}, "ground_state": {"method": "r²SCAN+U", "program": "dft", "energy_above_hull_meV_per_atom": 0}, "notes_on_the_results": {"notes": ["By their coarse meshes of k-points, the list's energies can be several meV off.", "An atom of Co has a shortest bond of 1.73 Å, against 1.91 in the starting structure.", "The magnetic order is undecided, since the states that were compared may fill their orbitals differently. The values are for the one that ends lowest. Spins are opposed in half of the Co–Co pairs at 3.05 Å and in all at 3.80 Å. The spins form alternating (110) layers, 2.7 Å apart.", "This is the lowest state found from eight collinear starts. The list's distances and energies, per Co, are from rougher runs with fewer k-points, on the structure relaxed from parallel spins. With the two compared states relaxed and with the full k-points, this state lies 125 meV per Co below parallel spins. The list leaves out further states, from +16.4 up.", "This order drops a symmetry axis through the Co ions, whose partly filled d level can then take a filling of its orbitals that parallel spins may have missed. So its difference from parallel spins may not be a coupling of the spins, and the order is in doubt.", "The electrons with a U may settle in several states, and this is the lowest that a search found in this cell."]}}